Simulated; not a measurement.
{"formula": "Sr3GaAlSi2", "space_group": "Imm2", "property": "electric field gradients and quadrupole couplings", "method": {"name": "r²SCAN", "program": "dft", "known_error": "In our tests on 74 crystals, 83 quadrupole couplings of various elements lay typically 10% from the measured ones, and within 25% four times in five, though small ones can be far off."}, "notes": ["The gradients are for atoms at rest. Vzz is the tensor's principal value of largest size. A coupling is the size of eQVzz/h, for the isotope's tabulated quadrupole moment Q (Stone, IAEA, INDC(NDS)-0833, 2021). A site's number counts its element's sites in the structure's order."], "caution": "Some of these results are doubtful; see the notes after them.", "values": {"sites": {"Sr1": {"Vzz_1e21_V_per_m2": -0.67, "asymmetry": 0.74, "isotope": "87Sr", "quadrupole_coupling_size_MHz": 4.92, "highest_NQR_line_MHz": 0.782}, "Sr2": {"Vzz_1e21_V_per_m2": -0.38, "asymmetry": 0.76, "isotope": "87Sr", "quadrupole_coupling_size_MHz": 2.81, "highest_NQR_line_MHz": 0.446}, "Sr3": {"Vzz_1e21_V_per_m2": -3.26, "asymmetry": 0.65, "isotope": "87Sr", "quadrupole_coupling_size_MHz": 24.1, "highest_NQR_line_MHz": 3.87}, "Ga": {"Vzz_1e21_V_per_m2": -3.36, "asymmetry": 0.56, "isotope": "69Ga", "quadrupole_coupling_size_MHz": 13.9, "highest_NQR_line_MHz": 7.3}, "Al": {"Vzz_1e21_V_per_m2": 1.17, "asymmetry": 0.66, "Vzz_axis": "along b", "isotope": "27Al", "quadrupole_coupling_size_MHz": 4.16, "highest_NQR_line_MHz": 1.16}, "Si1": {"Vzz_1e21_V_per_m2": -1.57, "asymmetry": 0.98}, "Si2": {"Vzz_1e21_V_per_m2": -0.38, "asymmetry": 0.01}}}, "structure": {"cell": {"a": 4.183, "b": 4.819, "c": 19.038}, "sites": [["Sr", "2a", 0, 0, 0], ["Sr", "2a", 0, 0, 0.3678], ["Sr", "2b", 0, 0.5, 0.6805], ["Ga", "2b", 0, 0.5, 0.1174], ["Al", "2b", 0, 0.5, 0.2483], ["Si", "2a", 0, 0, 0.545], ["Si", "2a", 0, 0, 0.8207]], "relaxed_in": "r²SCAN", "starting_structure": "a calculated one from the Open Quantum Materials Database"}, "ground_state": {"method": "r²SCAN", "program": "dft", "energy_above_hull_meV_per_atom": 0, "magnetic_order": "none"}, "notes_on_the_results": {"notes": ["By Löwdin's projections, Al's p orbital along the axis of Vzz holds 0.81 electrons, and the two across it 0.70 each on average. These counts move charge from anions to cations, so they compare only between sites with like neighbours, and to about 0.03 electron. In our tests an imbalance of under 0.2 electron followed the gradient poorly.", "At Sr1, Sr2, Sr3, Ga, Si1 and Si2, a coarser mesh of k-points may change the gradient by up to a quarter, or by 0.04 × 10²¹ V/m² where it is small.", "Where the asymmetry is near 1, Vzz's sign and axis say little."]}, "run_times": {"this_property": ["r²SCAN single point with electric field gradients, 2 runs (7 atoms): 11 s (1,125 k-points) and 20 s (2,160 k-points) on 16 vCPUs (AMD EPYC).", "r²SCAN single point (7 atoms, 480 k-points): 23 s on 4 vCPUs (AMD EPYC).", "Together these used 9.8 vCPU-minutes."]}}